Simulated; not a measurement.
{"formula": "C6H15ClN4O2", "space_group": "P1", "property": "electric field gradients and quadrupole couplings", "method": {"name": "r²SCAN+rVV10", "program": "dft", "known_error": "In our tests on 74 crystals, 83 quadrupole couplings of various elements lay typically 10% from the measured ones, and within 25% four times in five, though small ones can be far off."}, "notes": ["The gradients are for atoms at rest. Vzz is the tensor's principal value of largest size. A coupling is the size of eQVzz/h, for the isotope's tabulated quadrupole moment Q (Stone, IAEA, INDC(NDS)-0833, 2021). A site's number counts its element's sites in the structure's order.", "Our tests had no ²H, and no ¹⁴N in a molecule. Where water or a CH₃, NH₃ or NH₄ group turns, a measured coupling is an average, and can be far smaller.", "The remaining notes are on the crystal's structure and ground state.", "In a crystal of molecules, the gap in r²SCAN+rVV10 was typically 35 to 45% narrower than by G₀W₀ in our tests."], "caution": "Some of these results are doubtful; see the notes after them.", "values": {"sites": {"C1": {"Vzz_1e21_V_per_m2": 3.1, "asymmetry": 0.24}, "C2": {"Vzz_1e21_V_per_m2": 0.86, "asymmetry": 0.88}, "C3": {"Vzz_1e21_V_per_m2": 3.15, "asymmetry": 0.23}, "C4": {"Vzz_1e21_V_per_m2": -0.73, "asymmetry": 0.63}, "C5": {"Vzz_1e21_V_per_m2": 0.92, "asymmetry": 0.78}, "C6": {"Vzz_1e21_V_per_m2": 3.49, "asymmetry": 0.15}, "C7": {"Vzz_1e21_V_per_m2": 3.86, "asymmetry": 0.21}, "C8": {"Vzz_1e21_V_per_m2": 3.82, "asymmetry": 0.23}, "C9": {"Vzz_1e21_V_per_m2": 2.63, "asymmetry": 0.04}, "C10": {"Vzz_1e21_V_per_m2": 3.66, "asymmetry": 0.27}, "C11": {"Vzz_1e21_V_per_m2": -0.69, "asymmetry": 0.53}, "C12": {"Vzz_1e21_V_per_m2": 2.64, "asymmetry": 0.05}, "H1": {"Vzz_1e21_V_per_m2": 2.65, "asymmetry": 0.07, "isotope": "2H", "quadrupole_coupling_size_MHz": 0.183, "highest_NQR_line_MHz": 0.14}, "H2": {"Vzz_1e21_V_per_m2": 2.33, "asymmetry": 0.04, "isotope": "2H", "quadrupole_coupling_size_MHz": 0.161, "highest_NQR_line_MHz": 0.123}, "H3": {"Vzz_1e21_V_per_m2": 2.69, "asymmetry": 0.03, "isotope": "2H", "quadrupole_coupling_size_MHz": 0.186, "highest_NQR_line_MHz": 0.141}, "H4": {"Vzz_1e21_V_per_m2": 2.78, "asymmetry": 0.06, "isotope": "2H", "quadrupole_coupling_size_MHz": 0.192, "highest_NQR_line_MHz": 0.147}, "H5": {"Vzz_1e21_V_per_m2": 2.64, "asymmetry": 0.08, "isotope": "2H", "quadrupole_coupling_size_MHz": 0.183, "highest_NQR_line_MHz": 0.141}, "H6": {"Vzz_1e21_V_per_m2": 3.18, "asymmetry": 0.19, "isotope": "2H", "quadrupole_coupling_size_MHz": 0.22, "highest_NQR_line_MHz": 0.175}, "H7": {"Vzz_1e21_V_per_m2": 2.62, "asymmetry": 0.05, "isotope": "2H", "quadrupole_coupling_size_MHz": 0.181, "highest_NQR_line_MHz": 0.138}, "H8": {"Vzz_1e21_V_per_m2": 2.45, "asymmetry": 0.02, "isotope": "2H", "quadrupole_coupling_size_MHz": 0.169, "highest_NQR_line_MHz": 0.128}, "H9": {"Vzz_1e21_V_per_m2": 3.36, "asymmetry": 0.16, "isotope": "2H", "quadrupole_coupling_size_MHz": 0.233, "highest_NQR_line_MHz": 0.184}, "H10": {"Vzz_1e21_V_per_m2": 2.65, "asymmetry": 0.03, "isotope": "2H", "quadrupole_coupling_size_MHz": 0.183, "highest_NQR_line_MHz": 0.139}, "H11": {"Vzz_1e21_V_per_m2": 2.61, "asymmetry": 0.07, "isotope": "2H", "quadrupole_coupling_size_MHz": 0.18, "highest_NQR_line_MHz": 0.139}, "H12": {"Vzz_1e21_V_per_m2": 2.68, "asymmetry": 0.03, "isotope": "2H", "quadrupole_coupling_size_MHz": 0.185, "highest_NQR_line_MHz": 0.141}, "H13": {"Vzz_1e21_V_per_m2": 2.45, "asymmetry": 0.05, "isotope": "2H", "quadrupole_coupling_size_MHz": 0.169, "highest_NQR_line_MHz": 0.129}, "H14": {"Vzz_1e21_V_per_m2": 3.26, "asymmetry": 0.19, "isotope": "2H", "quadrupole_coupling_size_MHz": 0.225, "highest_NQR_line_MHz": 0.179}, "H15": {"Vzz_1e21_V_per_m2": 2.64, "asymmetry": 0.08, "isotope": "2H", "quadrupole_coupling_size_MHz": 0.182, "highest_NQR_line_MHz": 0.14}, "H16": {"Vzz_1e21_V_per_m2": 2.73, "asymmetry": 0.02, "isotope": "2H", "quadrupole_coupling_size_MHz": 0.189, "highest_NQR_line_MHz": 0.143}, "H17": {"Vzz_1e21_V_per_m2": 3.56, "asymmetry": 0.18, "isotope": "2H", "quadrupole_coupling_size_MHz": 0.246, "highest_NQR_line_MHz": 0.196}, "H18": {"Vzz_1e21_V_per_m2": 2.75, "asymmetry": 0.03, "isotope": "2H", "quadrupole_coupling_size_MHz": 0.19, "highest_NQR_line_MHz": 0.144}, "H19": {"Vzz_1e21_V_per_m2": 2.66, "asymmetry": 0.08, "isotope": "2H", "quadrupole_coupling_size_MHz": 0.184, "highest_NQR_line_MHz": 0.142}, "H20": {"Vzz_1e21_V_per_m2": 3.1, "asymmetry": 0.22, "isotope": "2H", "quadrupole_coupling_size_MHz": 0.214, "highest_NQR_line_MHz": 0.172}, "H21": {"Vzz_1e21_V_per_m2": 3.49, "asymmetry": 0.19, "isotope": "2H", "quadrupole_coupling_size_MHz": 0.242, "highest_NQR_line_MHz": 0.192}, "H22": {"Vzz_1e21_V_per_m2": 2.73, "asymmetry": 0.05, "isotope": "2H", "quadrupole_coupling_size_MHz": 0.189, "highest_NQR_line_MHz": 0.144}, "H23": {"Vzz_1e21_V_per_m2": 2.6, "asymmetry": 0.05, "isotope": "2H", "quadrupole_coupling_size_MHz": 0.18, "highest_NQR_line_MHz": 0.137}, "H24": {"Vzz_1e21_V_per_m2": 2.99, "asymmetry": 0.26, "isotope": "2H", "quadrupole_coupling_size_MHz": 0.207, "highest_NQR_line_MHz": 0.168}, "H25": {"Vzz_1e21_V_per_m2": 2.95, "asymmetry": 0.2, "isotope": "2H", "quadrupole_coupling_size_MHz": 0.204, "highest_NQR_line_MHz": 0.163}, "H26": {"Vzz_1e21_V_per_m2": 2.96, "asymmetry": 0.25, "isotope": "2H", "quadrupole_coupling_size_MHz": 0.205, "highest_NQR_line_MHz": 0.166}, "H27": {"Vzz_1e21_V_per_m2": 2.69, "asymmetry": 0.05, "isotope": "2H", "quadrupole_coupling_size_MHz": 0.186, "highest_NQR_line_MHz": 0.142}, "H28": {"Vzz_1e21_V_per_m2": 3.15, "asymmetry": 0.18, "isotope": "2H", "quadrupole_coupling_size_MHz": 0.218, "highest_NQR_line_MHz": 0.173}, "H29": {"Vzz_1e21_V_per_m2": 2.59, "asymmetry": 0.04, "isotope": "2H", "quadrupole_coupling_size_MHz": 0.179, "highest_NQR_line_MHz": 0.136}, "H30": {"Vzz_1e21_V_per_m2": 2.73, "asymmetry": 0.05, "isotope": "2H", "quadrupole_coupling_size_MHz": 0.189, "highest_NQR_line_MHz": 0.144}, "O1": {"Vzz_1e21_V_per_m2": -13.6, "asymmetry": 0.4, "isotope": "17O", "quadrupole_coupling_size_MHz": 8.44, "highest_NQR_line_MHz": 2.46}, "O2": {"Vzz_1e21_V_per_m2": -13.6, "asymmetry": 0.38, "isotope": "17O", "quadrupole_coupling_size_MHz": 8.44, "highest_NQR_line_MHz": 2.46}, "O3": {"Vzz_1e21_V_per_m2": -12.4, "asymmetry": 0.55, "isotope": "17O", "quadrupole_coupling_size_MHz": 7.69, "highest_NQR_line_MHz": 2.19}, "O4": {"Vzz_1e21_V_per_m2": -13.2, "asymmetry": 0.54, "isotope": "17O", "quadrupole_coupling_size_MHz": 8.14, "highest_NQR_line_MHz": 2.32}, "N1": {"Vzz_1e21_V_per_m2": 2.19, "asymmetry": 0.15, "isotope": "14N", "quadrupole_coupling_size_MHz": 1.08, "highest_NQR_line_MHz": 0.851}, "N2": {"Vzz_1e21_V_per_m2": -7.73, "asymmetry": 0.37, "isotope": "14N", "quadrupole_coupling_size_MHz": 3.82, "highest_NQR_line_MHz": 3.21}, "N3": {"Vzz_1e21_V_per_m2": 2.45, "asymmetry": 0.21, "isotope": "14N", "quadrupole_coupling_size_MHz": 1.21, "highest_NQR_line_MHz": 0.972}, "N4": {"Vzz_1e21_V_per_m2": -8.72, "asymmetry": 0.33, "isotope": "14N", "quadrupole_coupling_size_MHz": 4.31, "highest_NQR_line_MHz": 3.59}, "N5": {"Vzz_1e21_V_per_m2": -8.19, "asymmetry": 0.42, "isotope": "14N", "quadrupole_coupling_size_MHz": 4.05, "highest_NQR_line_MHz": 3.46}, "N6": {"Vzz_1e21_V_per_m2": -8.48, "asymmetry": 0.34, "isotope": "14N", "quadrupole_coupling_size_MHz": 4.19, "highest_NQR_line_MHz": 3.5}, "N7": {"Vzz_1e21_V_per_m2": -8.57, "asymmetry": 0.33, "isotope": "14N", "quadrupole_coupling_size_MHz": 4.24, "highest_NQR_line_MHz": 3.53}, "N8": {"Vzz_1e21_V_per_m2": -7.35, "asymmetry": 0.43, "isotope": "14N", "quadrupole_coupling_size_MHz": 3.63, "highest_NQR_line_MHz": 3.12}, "Cl1": {"Vzz_1e21_V_per_m2": -3.45, "asymmetry": 0.49, "Vzz_axis": "at 88° to the line to its nearest atom, an H", "isotope": "35Cl", "quadrupole_coupling_size_MHz": 6.82, "highest_NQR_line_MHz": 3.55}, "Cl2": {"Vzz_1e21_V_per_m2": -3.37, "asymmetry": 0.47, "Vzz_axis": "at 86° to the line to its nearest atom, an H", "isotope": "35Cl", "quadrupole_coupling_size_MHz": 6.66, "highest_NQR_line_MHz": 3.45}}}, "structure": {"cell": {"a": 5.024, "b": 9.348, "c": 10.146, "alpha": 87.23, "beta": 77.85, "gamma": 89.04}, "sites": [["C", "1a", 0, 0, 0], ["C", "1a", 0.0036, 0.0824, 0.2324], ["C", "1a", 0.1193, 0.4995, 0.7937], ["C", "1a", 0.1464, 0.4992, 0.6419], ["C", "1a", 0.3532, 0.61, 0.5718], ["C", "1a", 0.404, 0.6164, 0.4182], ["C", "1a", 0.5186, 0.4743, 0.3613], ["C", "1a", 0.6815, 0.9787, 0.4391], ["C", "1a", 0.8162, 0.3894, 0.9926], ["C", "1a", 0.8251, 0.1141, 0.3693], ["C", "1a", 0.8535, -0.0016, 0.1468], ["C", "1a", 0.902, 0.8904, 0.7996], ["H", "1a", 0.009, 0.1094, 0.9554], ["H", "1a", 0.0126, 0.574, 0.3816], ["H", "1a", 0.0726, 0.185, 0.1806], ["H", "1a", 0.0799, 0.2705, 0.4118], ["H", "1a", 0.0834, 0.6086, 0.8284], ["H", "1a", 0.099, 0.5222, 0.0422], ["H", "1a", 0.0633, 0.7483, 0.41], ["H", "1a", 0.1654, 0.1041, 0.4572], ["H", "1a", 0.1557, 0.9362, 0.6179], ["H", "1a", 0.1838, 0.0223, 0.2486], ["H", "1a", 0.2084, 0.9589, 0.9909], ["H", "1a", 0.2106, 0.3919, 0.6087], ["H", "1a", 0.2122, 0.6762, 0.2632], ["H", "1a", 0.2287, 0.028, 0.7491], ["H", "1a", 0.3088, 0.4595, 0.8199], ["H", "1a", 0.292, 0.7166, 0.6071], ["H", "1a", 0.4958, 0.2692, 0.9783], ["H", "1a", 0.5496, 0.5863, 0.5986], ["H", "1a", 0.5524, 0.7005, 0.3802], ["H", "1a", 0.5023, 0.3221, 0.1405], ["H", "1a", 0.5816, 0.7606, 0.8161], ["H", "1a", 0.6485, 0.0422, 0.1524], ["H", "1a", 0.6731, 0.1958, 0.3585], ["H", "1a", 0.6932, 0.8496, 0.9876], ["H", "1a", 0.7391, 0.8156, 0.6509], ["H", "1a", 0.7907, 0.3531, 0.8021], ["H", "1a", 0.8306, 0.8868, 0.1857], ["H", "1a", 0.8887, 0.4334, 0.1766], ["H", "1a", 0.8878, 0.188, 0.5506], ["H", "1a", 0.947, 0.5217, 0.6177], ["O", "1a", 0.3661, 0.3936, 0.3157], ["O", "1a", 0.4313, 0.9685, 0.4444], ["O", "1a", 0.7641, 0.449, 0.3653], ["O", "1a", 0.8298, 0.8844, 0.4815], ["N", "1a", 0.0022, 0.1733, 0.4542], ["N", "1a", 0.1129, 0.9535, 0.718], ["N", "1a", 0.155, 0.6565, 0.3675], ["N", "1a", 0.603, 0.3041, 0.0443], ["N", "1a", 0.7486, 0.7984, 0.7502], ["N", "1a", 0.8462, 0.9108, 0.9307], ["N", "1a", 0.8924, 0.4099, 0.8597], ["N", "1a", 0.9562, 0.4451, 0.0747], ["Cl", "1a", 0.3837, 0.6934, 0.0573], ["Cl", "1a", 0.5511, 0.1999, 0.7243]], "relaxed_in": "r²SCAN+rVV10", "starting_structure": "a measured one from the Crystallography Open Database"}, "ground_state": {"method": "r²SCAN+rVV10", "program": "dft", "energy_above_hull_meV_per_atom": 85, "magnetic_order": "none"}, "notes_on_the_results": {"notes": ["By Löwdin's projections, Cl1's p orbital along the axis of Vzz holds 1.96 electrons, and the two across it 1.87 each on average; Cl2's p orbital along the axis of Vzz holds 1.96 electrons, and the two across it 1.88 each on average. These counts move charge from anions to cations, so they compare only between sites with like neighbours, and to about 0.03 electron. In our tests an imbalance of under 0.2 electron followed the gradient poorly.", "Where the asymmetry is near 1, Vzz's sign and axis say little."]}, "run_times": {"this_property": ["r²SCAN+rVV10 single point with electric field gradients (56 atoms, 84 k-points): 25 s on 16 vCPUs (AMD EPYC).", "r²SCAN+rVV10 single point (56 atoms, 84 k-points): 33 s on 16 vCPUs (AMD EPYC).", "Together these used 15 vCPU-minutes."]}}